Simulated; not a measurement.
{"title": "Mg dissolved in β-W", "series": ["Guests in β-W, on the host's site", "Mg in elemental metals, on the host's site"], "method": "Plane-wave PAW DFT in our DFT code, in a neutral periodic cell of the ideal crystal, of fixed size, at 0 K, with no zero-point energy or spin–orbit coupling. The learned potential PET-OMat-S 1.0 proposed starting structures, and gives none of the values. r²SCAN relaxed them with quicker settings: a 2×2×2 k-mesh, a smearing of 0.2 eV, coarser grids, larger cores for a host's late metals, and plane waves that fade out around 390 eV. r²SCAN's energies are single points at those structures, on a 5×5×5 mesh (interpolated from a coarser one) with that cutoff at 390 eV and a search for lower electronic and magnetic states, and are extrapolated from a smearing of 0.1 eV to none. PBEsol, RPBE and optB86b-vdW gave single points on the coarse mesh, with spin only where r²SCAN has moments and with those structures stretched to each one's own lattice, and take r²SCAN's correction for the mesh. As a second code, VASP repeated r²SCAN's single points on the coarse mesh, at 600 eV and with its own PAW datasets, and takes the same correction. It's left out where its run seems to have lost the guest's moment, or didn't converge.", "definitions": "A solution energy is that of putting one guest atom in the crystal, and is positive where that costs energy. The guest comes from hexagonal close-packed Mg. A removed host atom joins the host. A relaxation volume is by how much the defect would swell a free crystal, from the cell's pressure. The strain energy is roughly what that swelling would take off the solution energy, and hasn't been taken off. A route's highest saddle includes the making of any vacancy, and so is its activation energy in equilibrium, along its easiest direction. Routes and sites that aren't listed aren't compared, and may be lower.", "known_errors": "These solution energies haven't been checked against measurements. In metals, solutes' activation energies by vacancies were on average 6% off the measured ones, and their differences 74%. That misses our mark for the differences. In tests, a final mesh 1.6 times as dense moved 9 solution energies by 0.03 eV on average (0.9% of their size, and 0.06 eV at most). Cells of twice the size moved 15 solution energies by 0.05 eV on average (1.4% of their size, and 0.19 eV at most). VASP in our DFT code's place moved 9 solution energies by 0.01 eV on average (0.3% of their size, and 0.03 eV at most).", "host": {"name": "β-W", "structure": "A15 (the β phase)", "space_group": "Pm-3n (223)", "r²SCAN lattice constants, Å": [5.054, 5.054, 5.054], "r²SCAN bulk modulus, GPa": 314, "supercell": "128 sites, at least 14.29 Å from their images"}, "sites": {"on the W site": {"solution energy, eV": {"r²SCAN": 1.84, "PBEsol": 1.84, "RPBE": 1.77, "optB86b-vdW": 1.75, "r²SCAN in VASP": 1.84}, "agreement": "r²SCAN, PBEsol, RPBE and optB86b-vdW put it from 1.75 to 1.84 eV, a spread of 5% of r²SCAN's value.", "in r²SCAN": {"guest's nearest atoms' distances, Å": {"W": [2.57, 2.57, 2.83, 2.83, 2.83, 2.83, 3.08, 3.08, 3.09, 3.09, 3.09, 3.09, 3.09, 3.09]}, "guest's Bader charge, e": 1.58, "guest's Bader volume, Å³": 4.8, "guest's moment, μB": 0.0, "relaxation volume, Å³": 0.3, "those distances in the perfect crystal, Å": {"W": [2.53, 2.53, 2.83, 2.83, 2.83, 2.83, 3.09, 3.09, 3.09, 3.09, 3.09, 3.09, 3.09, 3.09]}, "guest's distance from the site, Å": 0.0, "largest move of a host atom, Å": 0.05, "strain energy of the fixed cell, eV": 0.0, "atoms around the guest (x y z from it, Å)": "W 2.57 0.00 0.00; W -2.57 0.00 0.00; W -1.27 0.00 -2.53; W 1.28 -2.52 0.00; W -1.27 0.00 2.53; W 1.28 2.53 0.00; W -1.26 -2.51 -1.27; W -1.26 -2.51 1.27; W 1.26 -1.27 -2.51; W 1.26 -1.27 2.51; W -1.26 2.51 -1.27; W -1.26 2.51 1.27; W 1.26 1.27 -2.51; W 1.26 1.27 2.51", "each Wyckoff site's energy over the lowest, with the quicker settings, eV": [["2a", 0.05], ["6c", 0.0]]}}}, "compared": {"each route's highest saddle over the guest on its lowest site, eV": {"by vacancies": {"r²SCAN": 6.44, "PBEsol": 6.25, "RPBE": 5.95, "optB86b-vdW": 6.08, "r²SCAN in VASP": 6.49}}}, "run_times": ["r²SCAN relaxation of the perfect supercell, in our DFT code (128 atoms): 149 s on 16 vCPUs (AMD EPYC).", "r²SCAN single points at the full cutoff, on the fine mesh with a search for lower electronic states, and on the coarse mesh, in our DFT code (128 atoms): 1,585 s on 16 vCPUs (AMD EPYC).", "single points in PBEsol, RPBE, optB86b-vdW, in our DFT code (128 atoms): 244 s on 8 vCPUs (AMD EPYC).", "relaxations of a reference crystal or molecule in each functional, in our DFT code, 6 runs (1 to 8 atoms): 4 to 27 s each on 8 vCPUs (AMD EPYC, Intel Xeon).", "a search for single sites' forms with the learned potential PET-OMat-S 1.0, which only proposes structures (128 atoms): 81 s on 4 vCPUs (AMD EPYC).", "r²SCAN relaxations of one site, in our DFT code (128 atoms): 473 s on 8 vCPUs (AMD EPYC 9755).", "r²SCAN single points at the full cutoff, on the fine mesh with a search for lower electronic states, and on the coarse mesh, in our DFT code (128 atoms): 42 s on one H100.", "single points in PBEsol, RPBE, optB86b-vdW, in our DFT code (128 atoms): 12 s on one H100."]}